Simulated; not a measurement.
{"formula": "BaCl2·H2O", "space_group": "Pnma", "property": "Bader charges", "method": {"name": "r²SCAN, with Bader's analysis of the density", "program": "our DFT code", "known_error": "In our tests on over 100 crystals, our DFT code's and VASP's mean charges of an element differed by 0.01 e in the median, and by about 0.3 e at most, in perchlorates, where our DFT code's match a calculation with all the electrons."}, "notes": ["A Bader charge is not an oxidation state: in a salt it's usually smaller, and in an alloy it also counts how the atoms share the space.", "Our own script averages the atoms' charges, and gives any maximum of the density on a bond between two like atoms of a non-metal or metalloid to those atoms.", "The remaining notes are on the crystal's structure and ground state.", "The gap in r²SCAN is typically 20 to 30% too narrow, by our tests."], "structure": {"cell": {"a": 11, "b": 4.515, "c": 9.124}, "sites": [["Ba", "4c", 0.1916, 0.25, 0.1013], ["O", "4c", 0.1535, 0.25, 0.5912], ["H", "4c", 0.0824, 0.25, 0.6551], ["H", "4c", 0.1185, 0.25, 0.494], ["Cl", "4c", 0.3783, 0.25, 0.8297], ["Cl", "4c", 0.3967, 0.25, 0.377]], "relaxed_in": "r²SCAN", "starting_structure": "a calculated one from the Materials Project"}, "values": {"mean_charges_e": {"Ba": 1.64, "O": -1.24, "H": 0.61, "Cl": -0.81}, "mean_basin_volumes_Å3": {"Ba": 25.5, "O": 16.8, "H": 2.5, "Cl": 32.8}}, "ground_state": {"method": "r²SCAN", "program": "our DFT code", "energy_above_hull_meV_per_atom": 1, "magnetic_order": "none"}, "run_times": {"this_property": ["Our DFT code, r²SCAN single point with Bader charges (24 atoms, 84 k-points): 11 s on 16 vCPUs (AMD EPYC)."]}}